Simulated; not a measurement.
{"formula": "Ho2CuB4O10", "space_group": "P2_1/c", "property": "Bader charges", "method": {"name": "r²SCAN+U (U = 3 eV on Cu), with Bader's analysis of the density", "program": "our DFT code", "known_error": "In our tests on ten compounds of lanthanides with 4f in the core, our DFT code's charge on the lanthanide was 0.03 to 0.08 e higher than VASP's, and no other element's differed by more."}, "notes": ["Sites are numbered by element in the order of the structure's list, and are given only where an element's atoms differ by 0.05 e or more.", "A Bader charge is not an oxidation state: in a salt it's usually smaller, and in an alloy it also counts how the atoms share the space.", "Our own script averages the atoms' charges, and gives any maximum of the density on a bond between two like atoms of a non-metal or metalloid to those atoms.", "The remaining notes are on the crystal's structure and ground state.", "Ho is calculated as trivalent, with its 4f electrons held in the core, so their moment and levels are left out. Its PAW file is pslibrary's, regenerated with an added f projector that was set by agreement with VASP.", "In our tests on ten oxides and oxychlorides of divalent Cu, the gap in r²SCAN with a U missed measured ones by 0.4 eV on average, and was from 1.0 too narrow to 0.4 too wide.", "r²SCAN+U can choose the wrong magnetic order, or give one to a crystal that really has none."], "caution": "The crystal's structure or ground state is in some doubt; see the notes after the results.", "structure": {"cell": {"a": 4.543, "b": 7.223, "c": 9.3, "beta": 90.45}, "sites": [["Ho", "4e", 0.003, 0.1038, 0.6657], ["Cu", "2a", 0, 0, 0], ["B", "4e", 0.4634, 0.7326, 0.0815], ["B", "4e", 0.4697, 0.0978, 0.1614], ["O", "4e", 0.2155, 0.5902, 0.3355], ["O", "4e", 0.2332, 0.6107, 0.0419], ["O", "4e", 0.3226, 0.5884, 0.6386], ["O", "4e", 0.3388, 0.1662, 0.2992], ["O", "4e", 0.3529, 0.2195, 0.0454]], "relaxed_in": "r²SCAN+U (U = 3 eV on Cu)", "starting_structure": "a measured one from the Crystallography Open Database"}, "values": {"mean_charges_e": {"Ho": 2.26, "Cu": 1.23, "B": 2.43, "O": -1.55}, "charges_of_unlike_sites_e": {"O1": -1.48, "O2": -1.52, "O3": -1.53, "O4": -1.6, "O5": -1.59}, "mean_basin_volumes_Å3": {"Ho": 12.5, "Cu": 8.9, "B": 1.2, "O": 11.4}}, "ground_state": {"method": "r²SCAN+U", "program": "our DFT code", "energy_above_hull_meV_per_atom": 0, "magnetic_order_without_4f_moments": "ferromagnetic", "kind_of_order_is_decided_in_this_method": false}, "notes_on_the_results": {"notes": ["The remaining notes are on the crystal's structure and ground state.", "The magnetic order is undecided, since the lowest states are too close to rank with confidence."]}, "run_times": {"this_property": ["Our DFT code, r²SCAN+U single point with Bader charges (34 atoms, 120 k-points, spin-polarised): 69 s on 16 vCPUs (AMD EPYC)."]}}